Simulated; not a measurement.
{"formula": "NiGa2VO6", "space_group": "C2/c", "property": "magnetic ordering temperature, exchange couplings and magnons", "method": {"name": "r²SCAN+U (U = 2.4 eV on Ni and 1 eV on V) fit to collinear orders' energies, with a classical Monte Carlo", "program": "The DFT code and UppASD 6.0.2", "known_error": "On oxides and fluorides with a U it was mostly too low, and came within a quarter of the measured ordering temperature for 7 of 9 in our first test but only 1 of 11 in a second, where it gave 0.1 to 2 times the measured one, and it was far too high for a ferromagnetic iodide."}, "notes": ["These values belong to the calculated collinear order, which may well not be the real one, and another order would have others.", "The couplings are from the energies of collinear orders, with the relaxed crystal held. 24 runs were made, in cells of up to 40 atoms. The k-meshes have 24 to 48 points.", "The Curie–Weiss temperature is much rougher than an ordering temperature, and can have the wrong sign where couplings compete.", "A coupling's neighbours are the number of such pairs that an atom of its first site has, on average.", "With a U the couplings and magnons may still be too strong. Classical spins order too low, which can hide that in the temperature.", "The remaining notes are on the crystal's structure and ground state.", "In our tests on oxides, the gap in r²SCAN with a U missed measured ones by 0.5 eV on average, and was about as often too wide as too narrow.", "r²SCAN+U can choose the wrong magnetic order, or give one to a crystal that really has none."], "caution": "Some of these results are doubtful; see the notes after them.", "structure": {"cell": {"a": 9.537, "b": 8.871, "c": 5.123, "beta": 99.75}, "sites": [["Ni", "4e", 0, 0.0873, 0.25], ["Ga", "8f", 0.1907, 0.4075, 0.3054], ["V", "4e", 0, 0.7407, 0.25], ["O", "8f", 0.104, 0.259, 0.0863], ["O", "8f", 0.1133, 0.0935, 0.6308], ["O", "8f", 0.1338, 0.4131, 0.6326]], "relaxed_in": "r²SCAN+U (U = 2.4 eV on Ni and 1 eV on V)", "starting_structure": "a calculated one from the Alexandria database"}, "values": {"neel_temperature_K": null, "mean_field_temperature_K": null, "curie_weiss_temperature_K": 21, "model_keeps_the_order": null, "magnon_bandwidth_meV": null, "mean_spins_with_what_they_induce_μB": {"Ni": 2.0, "V": 1.0}, "chief_couplings": [{"pair": "Ni–V", "distance_Å": 2.98, "neighbours": 2, "spins": "parallel", "J_meV": 2.7}, {"pair": "Ni–V", "distance_Å": 3.07, "neighbours": 1, "spins": "opposed", "J_meV": -3.54}, {"pair": "Ni–V", "distance_Å": 4.96, "neighbours": 2, "spins": "half opposed", "J_meV": 0.22}, {"pair": "Ni–V", "distance_Å": 5.8, "neighbours": 2, "spins": "half opposed", "J_meV": 0.16}, {"pair": "Ni–V", "distance_Å": 6.47, "neighbours": 2, "spins": "half opposed", "J_meV": -0.19}, {"pair": "Ni–Ni", "distance_Å": 2.99, "neighbours": 2, "spins": "opposed", "J_meV": 2.5}, {"pair": "Ni–Ni", "distance_Å": 5.79, "neighbours": 2, "spins": "half opposed", "J_meV": -0.23}, {"pair": "V–V", "distance_Å": 4.98, "neighbours": 2, "spins": "parallel", "J_meV": 0.53}, {"pair": "V–V", "distance_Å": 5.02, "neighbours": 2, "spins": "half opposed", "J_meV": 0.17}, {"pair": "V–V", "distance_Å": 5.27, "neighbours": 2, "spins": "opposed", "J_meV": 0.23}, {"pair": "V–V", "distance_Å": 5.78, "neighbours": 2, "spins": "half opposed", "J_meV": -0.61}]}, "ground_state": {"method": "r²SCAN+U", "program": "dft", "energy_above_hull_meV_per_atom": 45, "magnetic_order": "antiferromagnetic"}, "notes_on_the_results": {"notes": ["They are fitted to E = −Σ J e·e over pairs of unit vectors, so a positive J favours parallel spins. There are 16 couplings, out to 6.5 Å, which take in those of longer bonds. Of the couplings, 5 are too small to tell from none, and taken as none. The fit misses the energies by 0.08 meV per spin, where those energies span 10 meV per spin.", "All of one atom's couplings add up to: Ni +3.93, V +9.54 meV. In such a sum each counts as positive where it favours this order. In the model, parallel spins lie 0.96 meV per spin above this order, with the structure held.", "Cooled in UppASD, the model ends in a spiral or canted state, 0.10 meV per spin below this order. That gain is 2.8% of the cooled state's energy. In that state the Ni–Ni pairs at 2.99 Å that are opposed in this order have a mean cosine of −0.33, and the Ni–V pairs at 3.07 Å that are opposed in this order have a mean cosine of −0.70. The gain is under twice what the fit misses its own energies by, so it doesn't show which state is really lower.", "In a classical Monte Carlo (UppASD) the cooled state orders at 7.9 K, against 28 K in mean field. Since that state isn't the collinear order that was calculated, neither of its temperatures is given as a value.", "With the same couplings, quantum spins that all had one S would have mean-field and Curie–Weiss temperatures (S + 1)/S times as large as these classical ones. But the model's moments differ in size, and if the real spins do too, no such factor holds."]}, "run_times": {"this_property": ["r²SCAN+U single point, 19 runs (40 atoms, spin-polarised): from 12 s to 25 s (both of those: 24 k-points) on 16 vCPUs (AMD EPYC), summing to 5.3 min.", "r²SCAN+U single point, 5 runs (20 atoms, 48 k-points, spin-polarised): 20 to 37 s each on 4 vCPUs (AMD EPYC), summing to 2.2 min.", "UppASD, classical Heisenberg Monte Carlo temperature scan with the model's ground state (8 spins and 60 couplings per cell, supercells of some thousands of spins): 39 s on 16 vCPUs (Intel Xeon).", "Together these used 1.7 vCPU-hours."]}}